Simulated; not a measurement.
{"formula": "LaPO4", "space_group": "P2_1/c", "property": "an insulator's quasiparticle gap, as photoemission measures it", "method": {"name": "a repeat of G₀W₀, starting from the crystal as relaxed in r²SCAN", "program": "VASP 6.6.1", "settings": {"start": "r²SCAN"}, "as_run": ["G₀W₀ was repeated only on a coarser k-mesh and with the smaller bases, with no estimate of the repeat's own error. The corrections for finer meshes and for the largest basis are our DFT code's in both results, and are unchecked."], "by_quantity": ["band gap, least direct gap: G₀W₀ from r²SCAN"], "the_first_calculation_in_general": "One step of many-body perturbation theory corrects a starting functional's band edges for screened exchange and correlation. Excitons, phonons and spin–orbit coupling, which usually lower absorption edges, are left out. Started from r²SCAN it averaged 0.1 eV above 24 simple solids' measured gaps, and started from HSE06 0.3, scattering by 0.2. From r²SCAN, shallow filled d levels left gaps too narrow, by 1.4 eV in CuCl and 0.5 in ZnO, probably partly because our basis is incomplete. Our DFT code calculates the quasiparticle levels. Our own scripts extrapolate them in plane waves and k-points, interpolate the corrections onto the crystal's denser bands, and for heavy atoms may estimate spin–orbit coupling from its effect in r²SCAN."}, "caution": "Some of these results are doubtful; see the notes after them.", "structure": {"cell": {"a": 6.511, "b": 7.098, "c": 8.299, "beta": 126.42}, "sites": [["La", "4e", 0.1818, 0.16, 0.2826], ["P", "4e", 0.3078, 0.6637, 0.1953], ["O", "4e", 0.1172, 0.6694, 0.6194], ["O", "4e", 0.1959, 0.5078, 0.2507], ["O", "4e", 0.3292, 0.6074, 0.0264], ["O", "4e", 0.4187, 0.215, 0.1291]], "relaxed_in": "r²SCAN", "starting_structure": "a measured one from the Crystallography Open Database"}, "values": {"band_gap_by_G₀W₀_from_r²SCAN_in_eV": 9.05, "least_direct_gap_by_G₀W₀_from_r²SCAN_in_eV": 9.17, "excess_of_the_least_direct_gap_over_the_band_gap_by_G₀W₀_from_r²SCAN_in_eV": 0.12}, "notes_on_the_results": {"notes": ["VASP repeated G₀W₀ from r²SCAN on the ground state's structure, with its own PAW files, on 2 k-points. A band edge lies off that mesh, so the two codes are taken to differ there as they do on it. VASP also repeated the runs that extrapolate the basis, up to a cutoff of 165 eV in the screening, on a coarse mesh. The corrections for finer meshes and higher cutoffs are our DFT code's.", "Band gap by G₀W₀: 9.05 eV with VASP's runs in place of those of our DFT code, against 9.08 from our DFT code alone. The least direct gap is 9.17 eV, against 9.20.", "G₀W₀ was repeated only on a coarser k-mesh and with the smaller bases, with no estimate of the repeat's own error. The corrections for finer meshes and for the largest basis are our DFT code's in both results, and are unchecked."]}, "run_times": {"this_calculation": ["VASP, G₀W₀@r²SCAN quasiparticle energies with their ground state, 2 runs (24 atoms, 2 k-points): 5.8 min (784 bands, 100 eV screening cutoff) and 7.5 min (832 bands, 105 eV screening cutoff) on 16 vCPUs.", "VASP, G₀W₀@r²SCAN quasiparticle energies with their ground state (24 atoms, 2 k-points, 1,560 bands, 165 eV screening cutoff): 10 min on 60 vCPUs (AMD EPYC).", "Together these used 14 vCPU-hours."]}}